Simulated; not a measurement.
{"formula": "Dy3Ir3Ga8", "space_group": "Immm", "property": "optical response and colour of a metal", "method": {"name": "r²SCAN", "program": "our DFT code", "known_error": "In our tests on 21 metals, its reflectance near 633 nm missed the measured one by 4 percentage points in the median, but by 19 to 28 in copper, TiN and AuAl₂, and in an earlier test by 38 in VN."}, "notes": ["The spectrum is that of independent particles, without local fields or spin–orbit coupling. The free electrons' damping isn't calculated, but taken as 0.1 eV. The transitions between bands are smeared by 0.1 eV, and their lifetimes, which would smooth peaks and dips, are left out.", "A reflectance is a flat surface's at normal incidence, and the colour is that of its mirror reflection in daylight. They and ε are means over polarisations. The film is free-standing and has that mean ε, and the sunlight is AM1.5G. The sphere is far smaller than the wavelength, and a value for a range is a mean over photon energy.", "The 4f electrons of Dy are held in the core, so every transition from or to them is missing.", "The lowest plasmon is taken as the first energy at which ε₁ rises through zero with an ε₂ under 2, or under 5 if that zero is sharp. The strongest peak of energy loss can lie far higher. Over 8 eV ε₁ often grazes zero, so the plasmon can be many eV wide, and another zero could have counted. Its energy hasn't been tested against measurement.", "The remaining notes are on the crystal's structure and ground state.", "Dy is calculated as trivalent, with its 4f electrons held in the core, so their moment and levels are left out. Its PAW file is pslibrary's, regenerated with an added f projector that was set by agreement with VASP.", "The ground state's values with spin–orbit coupling are our DFT code's without it, plus the changes that VASP finds in r²SCAN, since our DFT code can't add it with our PAW files that hold 4f electrons in the core."], "values": {"unscreened_plasma_energy_of_free_electrons_eV": 2.96, "least_unscreened_plasma_energy_over_polarisations_eV": 2.19, "polarisation_of_plasmon_and_onset": "along b", "lowest_plasmon_eV": 14.63, "interband_onset_eV": null, "reflectance_percent": {"450 nm": 48, "550 nm": 51, "633 nm": 49, "650 nm": 49}, "permittivity_at_633_nm": {"ε1": 6.7, "ε2": 20}, "interband_ε2": {"0.5 eV": 54, "0.75 eV": 33, "1 eV": 34, "1.25 eV": 25, "1.5 eV": 20, "2 eV": 20, "3 eV": 18, "5 eV": 9.6}, "colour_CIELAB": {"L*": 76, "a*": -1, "b*": 2, "C*": 2}, "sunlight_absorbed_by_an_opaque_piece_percent": 46, "daylight_through_a_10_nm_film_percent": 23, "width_of_hyperbolic_range_eV": 0.0, "absorption_of_a_small_sphere_in_water_um2_per_um3": {"400 to 700 nm": 12, "700 to 1350 nm": 5.6}, "mean_interband_ε2_from_800_to_2500_nm": 31}, "structure": {"cell": {"a": 4.165, "b": 9.759, "c": 12.28}, "sites": [["Dy", "2a", 0, 0, 0], ["Dy", "4i", 0, 0, 0.3307], ["Ir", "2d", 0.5, 0, 0.5], ["Ir", "4h", 0, 0.222, 0.5], ["Ga", "8l", 0, 0.2843, 0.1231], ["Ga", "8l", 0, 0.3704, 0.3299]], "relaxed_in": "r²SCAN", "starting_structure": "a calculated one from the Materials Project"}, "ground_state": {"method": "r²SCAN", "program": "our DFT code", "energy_above_hull_meV_per_atom": 57, "magnetic_order_without_4f_moments": "none"}, "notes_on_the_results": {"notes": ["The free electrons' plasma energy is 2.96 eV (3.2 along a, 3.3 along b and 2.2 along c). The plasmon is given for light polarised along b, where the crystal conducts best. That polarisation's ε₁ first rises through zero at 1.65 eV, but with an ε₂ of 17 that is too damped to count as a plasmon. The lowest zero that is sharp, or has little loss, is the plasmon at 14.63 eV.", "For light polarised along b, the ε₂ of the transitions between bands is already over 1 at 0.3 eV, the lowest energy that is looked at, so no onset is given. A clear window, in which it stays under 1 just above the plasmon, is looked for only where the plasmon lies under 5 eV.", "At 633 nm, depending on the polarisation, it reflects 52% along a, 48% along b and 48% along c, a contrast of 5 points by the unrounded values.", "The absorption of a small sphere of it in water has no strong, clear peak between 0.5 and 5 eV, but rises to 55 μm² per μm³ by 5 eV. The sphere's plasmon needs ε₁ near −3.5 and a small ε₂.", "From 0.43 eV to 1.65 eV, ε₁ is negative for one polarisation and positive for another, and that is the widest of several such stretches. But to count as hyperbolic it has to be larger in size than ε₂ in both, and no such range is 0.05 eV wide. Within that stretch it comes nearest at 0.72 eV, where ε is 1.3 + 26i along a, −33 + 43i along b and 21 + 39i along c."]}, "run_times": {"this_property": ["Our DFT code, r²SCAN single point with independent-particle optics (14 atoms, 288 k-points, 104 empty bands): 62 min on 4 vCPUs (AMD EPYC)."]}}